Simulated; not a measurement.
{"formula": "C20H12Br5I", "space_group": "P-1", "property": "orbital make-up of the electronic states", "method": {"name": "r²SCAN+rVV10, with Löwdin's projections of the states", "program": "our DFT code", "known_error": "In our tests on 61 crystals, our DFT code and VASP agreed within 0.05 eV on a centre and 1 point on a share nine times in ten, but another choice of orbitals often changes a share by 10 to 60% of itself, and typically moves a centre by 0.1 eV, or by 0.3 for an early metal's d and 0.7 for a metal's p."}, "notes": ["Our DFT code projects the states on free atoms' orbitals, made orthogonal by Löwdin's method, and our own script averages over energy, so counts and shares are approximate.", "A shell's centre is the mean energy of the middle 80% of its filled states, over all its element's atoms, and its marks are the means around their 10% and 90% points. Its count includes its share of the bonds, so a formally empty shell has one too.", "Energies are from the valence-band top, and states are counted down to −12 eV, or −17 for C 2p, I 5p and Br 4p. A shell may have gaps between its marks, so its centre is a mean and needn't be a level. Weight in a distant band can pull a mark far out, and the centre too.", "The shares of the highest filled and the lowest empty state are means over any states that are degenerate with them. Those within 0.3 eV can differ, since a flatter band nearby can outweigh that state.", "The rest of the states lies in shells that aren't named, such as most elements' outer s, or in no orbital, as between the atoms.", "These states are calculated without spin–orbit coupling, which would split Br 4p and I 5p.", "The remaining notes are on the crystal's structure and ground state.", "In a crystal of molecules, the gap in r²SCAN+rVV10 was typically 35 to 45% narrower than by G₀W₀ in our tests."], "structure": {"cell": {"a": 10.322, "b": 10.234, "c": 11.258, "alpha": 67.77, "beta": 75.3, "gamma": 76.78}, "sites": [["C", "2i", 0.0078, 0.1125, 0.177], ["C", "2i", 0.0142, 0.9548, 0.6784], ["C", "2i", 0.0565, 0.8285, 0.0309], ["C", "2i", 0.0711, 0.2078, 0.9053], ["C", "2i", 0.0873, 0.8773, 0.8956], ["C", "2i", 0.1342, 0.1573, 0.1123], ["C", "2i", 0.1654, 0.2025, 0.9764], ["C", "2i", 0.2287, 0.2687, 0.2314], ["C", "2i", 0.2369, 0.4559, 0.5462], ["C", "2i", 0.2352, 0.157, 0.1858], ["C", "2i", 0.2389, 0.3628, 0.4824], ["C", "2i", 0.3136, 0.567, 0.4866], ["C", "2i", 0.3169, 0.379, 0.358], ["C", "2i", 0.3247, 0.2683, 0.2997], ["C", "2i", 0.3406, 0.043, 0.2095], ["C", "2i", 0.3893, 0.5857, 0.3624], ["C", "2i", 0.391, 0.4936, 0.2969], ["C", "2i", 0.43, 0.1537, 0.3212], ["C", "2i", 0.436, 0.0433, 0.2764], ["C", "2i", 0.4711, 0.5147, 0.1632], ["H", "2i", 0.0411, 0.0844, 0.3683], ["H", "2i", 0.097, 0.2397, 0.7997], ["H", "2i", 0.1308, 0.8218, 0.0866], ["H", "2i", 0.1853, 0.9101, 0.8455], ["H", "2i", 0.1757, 0.4421, 0.6426], ["H", "2i", 0.1801, 0.2754, 0.5286], ["H", "2i", 0.2637, 0.2348, 0.9272], ["H", "2i", 0.3136, 0.6389, 0.5367], ["H", "2i", 0.3461, 0.955, 0.1764], ["H", "2i", 0.4481, 0.6729, 0.3147], ["H", "2i", 0.4438, 0.4546, 0.1141], ["H", "2i", 0.5048, 0.1515, 0.3744], ["I", "2i", 0.0766, 0.446, 0.1889], ["Br", "2i", 0.0617, 0.8386, 0.3675], ["Br", "2i", 0.2015, 0.9352, 0.5892], ["Br", "2i", 0.3342, 0.5523, 0.8352], ["Br", "2i", 0.4252, 0.1158, 0.6853], ["Br", "2i", 0.4467, 0.7148, 0.0476]], "relaxed_in": "r²SCAN+rVV10", "starting_structure": "a measured one from the Crystallography Open Database"}, "values": {"filled_shells": {"C 2p": {"electrons_per_atom": 3.1, "centre_eV": null, "lower_mark_eV": null, "upper_mark_eV": -1.0}, "H 1s": {"electrons_per_atom": 0.7, "centre_eV": -5.81, "lower_mark_eV": -10.1, "upper_mark_eV": -3.0}, "I 5p": {"electrons_per_atom": 4.9, "centre_eV": -1.37, "lower_mark_eV": -4.3, "upper_mark_eV": -0.1}, "Br 4p": {"electrons_per_atom": 5.1, "centre_eV": -2.22, "lower_mark_eV": -5.4, "upper_mark_eV": -0.9}}, "shares_within_0.3_eV_of_the_valence_band_top_percent": {"I 5p": 44, "C 2p": 43, "Br 4p": 11, "the rest": 1}, "shares_within_0.3_eV_of_the_conduction_band_bottom_percent": {"C 2p": 60, "Br 4p": 23, "I 5p": 1, "H 1s": 1, "the rest": 15}, "shares_of_the_highest_filled_state_percent": {"C 2p": 45, "I 5p": 41, "Br 4p": 12, "the rest": 1}, "shares_of_the_lowest_empty_state_percent": {"C 2p": 60, "Br 4p": 25, "I 5p": 1, "the rest": 14}}, "ground_state": {"method": "r²SCAN+rVV10", "program": "our DFT code", "energy_above_hull_meV_per_atom": 193, "magnetic_order": "none"}, "notes_on_the_results": {"notes": ["Part of C 2p lies far down, among the s bands, which pull its lower mark down to −12.0 eV, and can pull its centre too, which comes out at −5.35 eV, so neither is given as a value."]}, "run_times": {"this_property": ["Our DFT code, r²SCAN+rVV10 single point with density of states (76 atoms, 3×3×3 k-mesh, 6×6×6 k-mesh for the density of states): 7.4 min on 16 vCPUs (Intel Xeon)."]}}